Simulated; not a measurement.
{"formula": "Pb0.867Ag0.133Se", "space_group": "Fm-3m", "property": "random alloy", "of": {"alloy": "Pb1-xAgxSe", "x": 0.133}, "method": {"name": "r²SCAN+rVV10 on a special quasirandom cell of 60 atoms, at 0 K and without the entropy of mixing", "program": "The DFT code, and icet 4.0 for the arrangement", "known_error": "We have no test on such alloys, and in our tests on eight alloys of two metals, the mixing energy missed the measured or fitted one by 17 meV per atom on average, and by 48 in Cu–Au."}, "notes": ["The cell holds only 4 Ag atoms, so it is a rough stand-in for a random alloy.", "The distances are means over each shared site's 6 nearest atoms.", "The formation energy is relative to fcc Pb, fcc Ag and trigonal Se."], "caution": "Some of these results are doubtful; see the notes after them.", "values": {"mixing_energy_meV_per_atom": 29.6, "interaction_parameter_eV_per_shared_site": 0.513, "formation_energy_eV_per_atom": -0.56, "net_spin_moment_μB_per_atom": 0.0, "density_g_per_cm3": 8.19, "volume_Å3_per_atom": 27.67, "volume_above_vegards_law_percent": 0.1, "mean_nearest_neighbour_distances_Å": {"Pb–Se": 3.04, "Ag–Se": 2.93}}, "structure": {"cell": {"a": 6.049}, "sites": [[{"Pb": 0.867, "Ag": 0.133}, "4a", 0, 0, 0], ["Se", "4b", 0.5, 0.5, 0.5]], "relaxed_in": "r²SCAN+rVV10", "starting_structure": "one between the relaxed PbSe and AgSe, both begun in the structure of PbSe, which is a measured one from the Crystallography Open Database"}, "ground_state": {"method": "r²SCAN+rVV10", "program": "dft", "energy_above_hull_meV_per_atom": 34}, "notes_on_the_results": {"notes": ["The cell has no gap in r²SCAN+rVV10, so HSE06 wasn't run.", "By a learned potential, AgSe would distort in this structure and gain 52 meV per atom. Its energy and volume leave that out, while the alloy's cell was free to distort, so the mixing energy may be too low, and the departure from Vegard's law may be the distortion's.", "Among measured and predicted phases the hull is of PbSe (Fm-3m), AgSe2 (Pa-3) and Ag2Se (P2_12_12_1), and lies 4 meV per atom below the end members in this structure, from which the mixing energy is taken.", "The mixing energy takes the end members on the cell's own k-points, and would be 29.9 meV per atom with them on their usual meshes. In our tests on small cells of metals, the k-points left errors of up to 4 meV per atom in the mixing energy.", "Neither end member was found to have moments, and the cell was started with parallel spins on Ag. Another cell, which was started without spin, gave a mixing energy of 29.6 meV per atom, at x = 0.133. No other start was tried, so a lower state may exist.", "The cell ended with next to no moment.", "The structure is the supercell's average, in PbSe's symmetry, and the atoms lie up to 0.42 Å from its sites. A learned potential took the relaxation's first steps, and DFT finished it."]}, "run_times": {"this_property": ["r²SCAN+rVV10 single point, 4 runs (2 atoms): from 3 s (6×6×6 k-mesh, spin-polarised) to 20 s (1,920 k-points) on 4 vCPUs (AMD EPYC), summing to 29 s.", "r²SCAN+rVV10 relaxation (2 atoms, 7×7×7 k-mesh, 4 steps): 10 s on 4 vCPUs (AMD EPYC 7R43).", "r²SCAN+rVV10 single point with band energies, 2 runs (2 atoms, 7×7×7 k-mesh): 3 s (bands at 73 k-points) and 3 s (bands at 3 k-points) on 4 vCPUs (Intel Xeon 6975P-C).", "r²SCAN+rVV10+SOC single point with band energies (2 atoms, 6×6×6 k-mesh, bands at 6 k-points): 4 s on 4 vCPUs (AMD EPYC 9R45).", "r²SCAN+rVV10+SOC single point with density of states (2 atoms, 13×13×13 k-mesh): 9 s on 4 vCPUs (AMD EPYC).", "The learned potential PET-MAD, first guess at the structure, which DFT may not use (2 atoms): 11 s on 4 vCPUs (AMD EPYC).", "r²SCAN+rVV10 single point, 6 runs (2 atoms): from 5 s (6×6×6 k-mesh, spin-polarised) to 19 s (1,920 k-points) on 4 vCPUs (Intel Xeon), summing to 48 s.", "r²SCAN+rVV10 single point, 2 runs (60 atoms, 4×4×4 k-mesh): 2.2 to 7.3 min each on 16 vCPUs.", "r²SCAN+rVV10 relaxation, 6 runs (2 atoms): from 5 s (1,024 k-points, 2 steps) to 21 s (13×13×13 k-mesh, spin-polarised, 5 steps) on 4 vCPUs (Intel Xeon), summing to 78 s.", "r²SCAN+rVV10 relaxation, 3 runs (60 atoms, 3×3×3 k-mesh, 7 steps): from 10 min to 22 min (spin-polarised) on 16 vCPUs (Intel Xeon), summing to 50 min.", "r²SCAN+rVV10 single point with band energies (2 atoms, 10×10×10 k-mesh, bands at 177 k-points): 7 s on 4 vCPUs (Intel Xeon).", "The learned potential PET-OMat, relaxations of the shaken end members, with the choice of their supercell (60 atoms): 2.0 min on 4 vCPUs (AMD EPYC).", "icet and the learned potential PET-OMat, search for a special quasirandom structure, and its relaxation to start DFT from (60 atoms): 33 s on 4 vCPUs (AMD EPYC).", "Together these used 16 vCPU-hours.", "Of these, the runs added for a random alloy's supercell (methods run: r²SCAN+rVV10, a learned potential) used 16 vCPU-hours.", "A calculation may also rest on runs that weren't added for it.", "Its runs, timed or not, include those on its pure end members."]}}